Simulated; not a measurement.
{"formula": "CsGd2Ag3Se5", "space_group": "Cmcm", "property": "relaxed structure and formation energy", "method": {"name": "r²SCAN+rVV10", "program": "dft"}, "notes": ["A learned potential took the relaxation's first steps, and DFT finished it. No distortion of lower symmetry was looked for, except any that an order of spins or orbitals brings, so the crystal may be unstable against one.", "The hull is built from a list of measured and predicted phases of these elements, in the same method. Most of those were relaxed by a learned potential and then loosely by DFT, which in a few left the potential's cell as it was.", "In our tests the cohesive energies of 22 transition metals missed by 0.4 eV per atom on average, and a compound carries its elements' errors in proportion.", "A label such as Ag1 counts that element's sites, in the structure's order.", "Our list of phases has no other structure of this formula, so none was compared.", "Its gap is called direct or indirect in the zone of the magnetic cell, which is twice as large as the crystal's primitive cell and folds its bands.", "The gap in r²SCAN+rVV10 is typically 20 to 30% too narrow, by our tests.", "r²SCAN+rVV10 can choose the wrong magnetic order, or give one to a crystal that really has none."], "values": {"formation_energy_eV_per_atom": -1.308, "energy_above_hull_meV_per_atom": 0, "cohesive_energy_eV_per_atom": 4.25, "band_gap_eV": 1.6, "gap_is_direct": true, "least_direct_gap_eV": 1.6, "density_g_per_cm3": 6.7, "volume_Å3_per_atom": 26.28, "magnetic_order": "antiferromagnetic", "kind_of_order_is_decided_in_this_method": true, "net_moment_μB_per_formula_unit": 0.0, "dimensions_of_bonding": 3, "is_polar": false, "nearest_neighbours_Å": {"Ag–Se": 2.61, "Gd–Se": 2.87, "Cs–Se": 3.57}, "neighbours": {"Cs": "8 Se (2 at 3.57, 2 at 3.64 and 4 at 3.73 Å)", "Ag1": "4 Se (2 at 2.61 and 2 at 2.70 Å) and 4 Gd at 3.50 Å [AgSe₄ tetrahedron, angles 107 to 119°]", "Ag2": "4 Se (2 at 2.67, 1 at 2.68 and 1 at 2.75 Å) and 1 Ag at 2.90 Å [AgSe₄ tetrahedron, angles 104 to 116°]", "Gd": "6 Se at 2.87 to 2.94 Å and 5 Ag (2 at 3.50, 1 at 3.59 and 2 at 3.61 Å) [GdSe₆ octahedron, angles 84 to 95°]", "Se1": "2 Ag at 2.61 Å, 2 Gd at 2.87 Å and 2 Cs at 3.57 Å", "Se2": "2 Ag at 2.67 Å, 3 Gd (1 at 2.90 and 2 at 2.94 Å) and 1 Cs at 3.64 Å", "Se3": "3 Ag (1 at 2.68, 1 at 2.70 and 1 at 2.75 Å), 2 Gd at 2.91 Å and 2 Cs at 3.73 Å"}, "shortest_distances_of_other_pairs_Å": {"Cs–Ag": 3.97}, "lowest_mixture_of_other_formulas": [{"formula": "CsAg5Se3", "space_group": "P4_2/mnm", "share_of_atoms": 0.409, "formation_energy_eV_per_atom": -0.399, "structure_is_from": "the Materials Project"}, {"formula": "CsGd3Se5", "space_group": "Pnma", "share_of_atoms": 0.409, "formation_energy_eV_per_atom": -2.101, "structure_is_by_analogy": true}, {"formula": "GdAgSe2", "space_group": "P-42_1m", "share_of_atoms": 0.182, "formation_energy_eV_per_atom": -1.404, "structure_is_from": "Alexandria"}], "energy_above_that_mixture_meV_per_atom": -30}, "measured": ["Measured at an unlisted temperature: a = 4.294 Å, b = 15.424 Å and c = 17.501 Å (Huang and Ibers, Journal of Solid State Chemistry, 2001; COD 1509985). The relaxed volume is 0.2% smaller. In the measured cell, the relaxed fractional coordinates put every atom within 0.03 Å of its measured place.", "Measured: volume 26.35 Å³/atom (diffraction)."], "structure": {"cell": {"a": 4.292, "b": 15.385, "c": 17.515}, "sites": [["Cs", "4c", 0, 0.0611, 0.25], ["Ag", "4c", 0, 0.3437, 0.25], ["Ag", "8f", 0, 0.4174, 0.5396], ["Gd", "8f", 0, 0.1929, 0.5952], ["Se", "4c", 0, 0.7468, 0.25], ["Se", "8f", 0, 0.1797, 0.07], ["Se", "8f", 0, 0.4326, 0.1171]], "relaxed_in": "r²SCAN+rVV10", "before_relaxation": {"source": "a measured one from the Crystallography Open Database", "space_group": "Cmcm", "cell": {"a": 4.294, "b": 15.424, "c": 17.501}, "sites": [["Cs", "4c", 0, 0.0619, 0.25], ["Ag", "4c", 0, 0.3442, 0.25], ["Ag", "8f", 0, 0.4173, 0.541], ["Gd", "8f", 0, 0.1925, 0.5952], ["Se", "4c", 0, 0.7474, 0.25], ["Se", "8f", 0, 0.1805, 0.0703], ["Se", "8f", 0, 0.4326, 0.1165]]}}, "notes_on_the_results": {"notes": ["Through its 4 Se, Ag1 shares edges with 4 Gd, and corners with 6 Ag (Ag–Se–Ag 110 to 151°). Through its 4 Se, Ag2 shares edges with 1 Ag and 3 Gd, and corners with 4 Ag (Ag–Se–Ag 107 to 151°) and 4 Gd. Through its 6 Se, Gd shares edges with 5 Ag and 4 Gd, and corners with 4 Ag and 1 Gd (Gd–Se–Gd 142°). That count leaves out Cs.", "The formation energy is relative to bcc Cs, fcc Ag, ferromagnetic hcp Gd and trigonal Se.", "The relaxed crystal is itself among the listed phases, one from the Materials Project, and the Materials Project or the COD lists a sample in its space group."], "on_the_method": {"known_error": "On compounds with a large volume per atom in our tests, it missed measured formation enthalpies by 0.06 eV per atom and volumes by 1.7% on average. Its competing phases and elements may have used any of our builds. Put on one zero, their energies agreed within 0.13 meV per atom in nine of ten, but about one magnetic run in fifty ended in another state."}}, "run_times": {"relaxation_and_ground_state": ["r²SCAN+rVV10 single point, 19 runs (spin-polarised): from 13 s (22 atoms, 20 k-points, light settings) to 1.9 min (44 atoms, 48 k-points) on 16 vCPUs, summing to 8.9 min.", "r²SCAN+rVV10 relaxation (22 atoms, 20 k-points, spin-polarised, 5 steps): 24 s on 16 vCPUs (AMD EPYC).", "r²SCAN+rVV10 single point with band energies, 2 runs (44 atoms, 48 k-points, spin-polarised): 95 s (bands at 5 k-points) and 2.4 min (bands at 32 k-points) on 16 vCPUs (AMD EPYC).", "Together these used 3.5 vCPU-hours."]}}